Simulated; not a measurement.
{"formula": "Mg2Pd3Zn3", "space_group": "Pmmm", "property": "optical response and colour of a metal", "method": {"name": "r²SCAN", "program": "dft", "known_error": "In our tests on 21 metals, its reflectance near 633 nm missed the measured one by 4 percentage points in the median, but by 19 to 28 in copper, TiN and AuAl₂, and in an earlier test by 38 in VN."}, "notes": ["The spectrum is that of independent particles, without local fields or spin–orbit coupling. The free electrons' damping isn't calculated, but taken as 0.1 eV. The transitions between bands are smeared by 0.1 eV, and their lifetimes, which would smooth peaks and dips, are left out.", "A reflectance is a flat surface's at normal incidence, and the colour is that of its mirror reflection in daylight. They and ε are means over polarisations. The film is free-standing and has that mean ε, and the sunlight is AM1.5G. The sphere is far smaller than the wavelength, and a value for a range is a mean over photon energy.", "The lowest plasmon is taken as the first energy at which ε₁ rises through zero with an ε₂ under 2, or under 5 if that zero is sharp. The strongest peak of energy loss can lie far higher. Over 8 eV ε₁ often grazes zero, so the plasmon can be many eV wide, and another zero could have counted. Its energy hasn't been tested against measurement."], "structure": {"cell": {"a": 4.123, "b": 4.184, "c": 6.903}, "sites": [["Mg", "2q", 0, 0, 0.243], ["Pd", "1b", 0.5, 0, 0], ["Pd", "1d", 0.5, 0, 0.5], ["Pd", "1e", 0, 0.5, 0], ["Zn", "1g", 0, 0.5, 0.5], ["Zn", "2t", 0.5, 0.5, 0.2444]], "relaxed_in": "r²SCAN", "starting_structure": "a calculated one from the Alexandria database"}, "values": {"unscreened_plasma_energy_of_free_electrons_eV": 7.22, "least_unscreened_plasma_energy_over_polarisations_eV": 6.59, "polarisation_of_plasmon_and_onset": "along c", "lowest_plasmon_eV": 9.94, "interband_onset_eV": null, "reflectance_percent": {"450 nm": 45, "550 nm": 69, "633 nm": 81, "650 nm": 82}, "permittivity_at_633_nm": {"ε1": -13, "ε2": 5.9}, "interband_ε2": {"0.5 eV": 88, "0.75 eV": 36, "1 eV": 23, "1.25 eV": 12, "1.5 eV": 7.8, "2 eV": 5.0, "3 eV": 8.4, "5 eV": 5.1}, "plasmonic_quality_−ε1/ε2_at_633_nm": 2.3, "colour_CIELAB": {"L*": 86, "a*": 4, "b*": 22, "C*": 23}, "sunlight_absorbed_by_an_opaque_piece_percent": 23, "daylight_through_a_10_nm_film_percent": 51, "width_of_hyperbolic_range_eV": 0.0, "absorption_of_a_small_sphere_in_water_um2_per_um3": {"400 to 700 nm": 29, "700 to 1350 nm": 2.0}, "mean_interband_ε2_from_800_to_2500_nm": 27}, "ground_state": {"method": "r²SCAN", "program": "dft", "energy_above_hull_meV_per_atom": 55, "magnetic_order": "none"}, "notes_on_the_results": {"notes": ["The free electrons' plasma energy is 7.22 eV (7.2 along a, 6.6 along b and 7.8 along c). The plasmon is given for light polarised along c, where the crystal conducts best. With the transitions between bands, the lowest plasmon lies at 9.94 eV, where that polarisation's ε₁ rises through zero and ε₂, with the free electrons' part, is 1.8.", "Up to 8 eV, the mean ε₂ of the transitions between bands has a local peak of 8.9 at 3.4 eV. For light polarised along c, the ε₂ of the transitions between bands is already over 1 at 0.3 eV, the lowest energy that is looked at, so no onset is given. A clear window, in which it stays under 1 just above the plasmon, is looked for only where the plasmon lies under 5 eV.", "At 633 nm, by axis, ε is −13 + 6.5i along a, −11 + 6.3i along b and −16 + 4.8i along c. Depending on the polarisation, it reflects 79% along a, 77% along b and 88% along c, a contrast of 11 points.", "Between 0.5 and 5 eV, a small sphere of it in water absorbs with its most prominent peak at 2.45 eV, where its cross-section for each volume is 45 μm² per μm³ and ε is −5.0 + 4.7i for the polarisation that absorbs most. By 5 eV that cross-section has risen further, to 98. The sphere's plasmon needs ε₁ near −3.5 and a small ε₂."]}, "run_times": {"this_property": ["r²SCAN single point with independent-particle optics (8 atoms, 540 k-points, 270-point k-mesh for the optics, 110 bands, k·p interpolation between the k-points): 95 s on 4 vCPUs (AMD EPYC)."]}}